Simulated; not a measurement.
{"formula": "Sr2CoZnN", "space_group": "P4/mmm", "property": "magnetic moments under pressure", "method": {"name": "r²SCAN, from cells of slightly less and more volume with the shape and atoms relaxed, at 0 K", "program": "dft", "known_error": "In our tests of r²SCAN on three strongly magnetic metals, the net moment's fall with pressure was within 12% of the measured one in two of them, but three times too small in YFe₂, and in 29 crystals whose d ln m/d ln V was 1 or more, another meta-GGA found no magnetic order in half, and typically differed by a factor of two in the rest."}, "notes": ["The remaining notes are on the crystal's structure and ground state.", "r²SCAN can give a metal moments that are too large, or that the real one lacks, and can choose the wrong order.", "r²SCAN puts the magnetic metals Cr, Fe and Co too low in energy beside many of their compounds, so this crystal's energy above the hull may be too high."], "values": {"log_moment_slope_with_log_volume": 1.28, "hydrostatic_bulk_modulus_GPa": 56.0}, "structure": {"cell": {"a": 5.444, "c": 3.571}, "sites": [["Sr", "2e", 0, 0.5, 0.5], ["Co", "1a", 0, 0, 0], ["Zn", "1c", 0.5, 0.5, 0], ["N", "1b", 0, 0, 0.5]], "relaxed_in": "r²SCAN", "starting_structure": "a calculated one from the Alexandria database"}, "ground_state": {"method": "r²SCAN", "program": "dft", "energy_above_hull_meV_per_atom": 89, "magnetic_order": "antiferromagnetic"}, "notes_on_the_results": {"notes": ["With 2% less and more volume (steps of 0.02 in ln V), and the shape and atoms relaxed, in the same magnetic order, the pressure changes by +1.17 and −1.07 GPa, which is a bulk modulus of 56.0 GPa. Each 1% of volume changes a by 0.41% and c by 0.18%.", "The integral of the spin density's size, which is 0.42 μB per atom, changes by −2.63% when squeezed and by +2.49% when stretched, so d ln m/d ln V is 1.28."]}, "run_times": {"this_property": ["r²SCAN relaxation in a fixed cell, 5 runs (10 atoms, 567 k-points, spin-polarised, 1 step): 16 to 20 s each on 16 vCPUs (Intel Xeon), summing to 90 s."]}}